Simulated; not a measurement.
{"formula": "LaOS", "space_group": "Cmce", "property": "refractive index and optical absorption", "method": {"name": "r²SCAN by independent particles, moved to HSE06's gap, without excitons, local fields, phonons or spin–orbit coupling", "program": "dft", "known_error": "In our tests on 54 crystals with direct gaps over 1.2 eV, it missed the refractive index measured below the gap by 3% on average, while Abbe numbers were about a quarter too high, and absorption near the edge was often only half the measured."}, "notes": ["Local fields, which are strong in a molecule or a molecular ion, would lower the index most along its bonds, and can halve the birefringence. r²SCAN misplaces the f levels of La, so the transitions from or to them are unreliable.", "The onsets share the error of HSE06's gap. In our tests on 150 semiconductors to which it gave 1 to 4 eV, HSE06 missed the measured gap by 0.3 eV on average, and was up to about 1 eV too narrow in ionic ones.", "Coordinates of k are in the reciprocal axes of the conventional cell.", "The remaining notes are on the crystal's structure and ground state.", "The gap in r²SCAN is typically 20 to 30% too narrow, by our tests."], "caution": "Some of these results are doubtful; see the notes after them.", "structure": {"cell": {"a": 13.27, "b": 5.95, "c": 5.945}, "sites": [["La", "8d", 0.1612, 0, 0], ["O", "8e", 0.25, 0.2442, 0.25], ["S", "8f", 0, 0.1247, 0.625]], "relaxed_in": "r²SCAN", "starting_structure": "a calculated one from the Materials Project"}, "values": {"refractive_index_at_long_wavelengths": 2.27, "electronic_permittivity": 5.15, "refractive_index_at_589_nm": 2.35, "refractive_index_at_589_nm_by_polarisation": {"along a": 2.19, "along b": 2.43, "along c": 2.43}, "birefringence_at_long_wavelengths": 0.2, "birefringence_at_589_nm": 0.237, "abbe_number": null, "onset_of_direct_absorption_at_1_per_μm_eV": 3.2, "onset_above_band_gap_eV": 0.7, "onset_of_direct_absorption_at_10_per_μm_eV": 4.35, "direct_absorption_at_589_nm_per_μm": 0, "efficiency_of_an_ideal_solar_cell_0.5_μm_thick_by_direct_absorption_percent": 2.0}, "measured": ["The measured optical gap is 2.56 eV, the onset of absorption within the sulphur pairs, at an unstated temperature, by diffuse reflectance, on a powder, taken here to be of the form with space group Cmce (Sasaki et al., Nature Communications, 2021).", "A measured optical gap includes the effect of vibrations, which usually narrow it, by as much as 1 eV in the widest gaps. The exciton's binding lowers it too, and only some calculations include that. It can lie above a calculated one where the gap is indirect or forbidden, or where it is read from a Tauc plot, which depends on the kind of transition that is assumed."], "ground_state": {"method": "r²SCAN", "program": "dft", "energy_above_hull_meV_per_atom": 0, "magnetic_order": "none"}, "notes_on_the_results": {"notes": ["Every transition is moved up by 0.71 eV, which makes the least direct gap 3.07 eV, as in HSE06. The band gap in HSE06 is 2.50 eV, and without phonons nothing is absorbed between the two.", "The transition across r²SCAN's least direct gap, at a point near k = (1, 0.19, 0.19), is weak: its Kane energy 2|p|²/m is 0.06 eV, as a mean over polarisations (0.00 along a, 0.10 along b and 0.09 along c). The first transition at that point whose mean Kane energy is 1 eV or more lies 2.52 eV higher.", "Some polarisation reaches 1 per μm at 3.16 eV, and at 4.31 eV all of them do, a spread of 1.15 eV. By axis, it is first reached at 4.31 eV along a, 3.16 eV along b and 3.16 eV along c. In between, the strongest absorption falls back to 1.5 per μm, at 3.42 eV.", "Up to 10 eV, the mean ε₂, smoothed, has peaks of 8.4 at 5.7 eV, 6.8 at 6.8 eV and 8.3 at 8.5 eV.", "The mean index rises by 0.0690 from 656 to 486 nm, for an Abbe number of 19.6, which doesn't count, since with phonons the crystal would absorb some of that light across its indirect gap.", "Sunlight (AM1.5G) offers 6.2 mA/cm² above the band gap of 2.50 eV, of which a film 500 nm thick on a mirror, with no reflection at its front, absorbs 1.0 by direct transitions. With only the radiative loss of a perfect absorber with that gap, a film's efficiency would be 2.0%. With so indirect a gap a real film also absorbs with a phonon's help, as silicon does, and could be far more efficient.", "The remaining notes are on the crystal's structure and ground state.", "The crystal's relaxation began in space group Pbcm with 24 atoms in the primitive cell, and ended within 0.03 Å of the higher symmetry of space group Cmce."]}, "run_times": {"this_property": ["HSE06 single point with band energies (12 atoms, 36 k-points, bands at 2 k-points): 16 s on 16 vCPUs (AMD EPYC).", "r²SCAN single point with independent-particle optics, 2 runs (12 atoms, 96 k-points): 18 s (1 k-point for the optics, 68 empty bands) and 6.2 min (94 empty bands) on 4 vCPUs (AMD EPYC).", "Together these used 30 vCPU-minutes."]}}